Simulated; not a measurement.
{"formula": "Ba(N3)2", "space_group": "P2_1/m", "property": "the electronic and static permittivities, Born charges and optical vibrations at Γ", "method": {"name": "the dielectric response, starting from the crystal as relaxed in HSE06", "program": "our DFT code", "run_in": "HSE06", "by_quantity": ["birefringence: HSE06, of the electrons alone, at long wavelengths; in size", "refractive index: HSE06, of the electrons alone, at long wavelengths"], "in_general": "Perturbation theory gives the electronic permittivity and, except in most magnets, the Born charges. Where it can't take the ground state's functional, another stands in. Harmonic vibrations give the ions' part. Against measurements, r²SCAN's electronic permittivity was typically 5% off (HSE06's 2%), at worst 31% high or 66% low, and the top frequency 3%. Across 120 crystals, r²SCAN's static permittivity was typically 4% off below 20, and 21% above. Our DFT code gives the electrons' response and force constants. A repeat uses VASP. Our own scripts take slopes where runs give only forces or Berry phases, impose symmetry and sum rules, find the modes, and apply Gonze and Lee's formulas.", "caveats": ["Our DFT code calculated the response to a field and the vibrations at Γ by perturbation theory in HSE06, for the relaxed crystal. The force constants come from a coarser k-mesh than usual, and are corrected by the change that r²SCAN shows between the two. The field's k-mesh was a little too coarse. So the response is corrected by two thirds of the change that r²SCAN shows from that mesh to a converged one, since HSE06's electronic permittivity changed by about that share in our tests."]}, "structure": {"cell": {"a": 5.477, "b": 4.4, "c": 9.707, "beta": 99.12}, "sites": [["Ba", "2e", 0.1729, 0.25, 0.2186], ["N", "2e", 0.1398, 0.25, 0.9029], ["N", "2e", 0.3487, 0.25, 0.8895], ["N", "2e", 0.556, 0.25, 0.8787], ["N", "2e", 0.7115, 0.25, 0.339], ["N", "2e", 0.7441, 0.25, 0.4606], ["N", "2e", 0.7764, 0.25, 0.5824]], "relaxed_in": "HSE06", "starting_structure": "a measured one from the Crystallography Open Database"}, "values": {"electronic_permittivity": 2.84, "static_permittivity": 7.6, "refractive_index": 1.684, "birefringence": 0.307, "lowest_optical_vibration_at_Γ_in_cm⁻¹": 45, "highest_vibration_at_Γ_without_the_longitudinal_shift_in_cm⁻¹": 2255, "highest_vibration_at_Γ_with_the_longitudinal_shift_in_cm⁻¹": 2303}, "notes_on_the_results": {"notes": ["Our DFT code calculated the response to a field and the vibrations at Γ by perturbation theory in HSE06, for the relaxed crystal. The force constants come from a coarser k-mesh than usual, and are corrected by the change that r²SCAN shows between the two. The field's k-mesh was a little too coarse. So the response is corrected by two thirds of the change that r²SCAN shows from that mesh to a converged one, since HSE06's electronic permittivity changed by about that share in our tests. Uncorrected, its mean is 2.81.", "Electronic permittivity ε∞, with the ions held: 2.28 along b, and from 2.93 to 3.30 in the plane of a and c, with a mean of 2.84. Well below the gap and above the vibrations, the mean gives a refractive index of 1.684, and the birefringence is 0.307.", "Born charges in e, as means over directions, with their range over an element's sites: Ba +2.87, N −1.63 to +1.51.", "Static permittivity, with the ions free and the cell held: 5.73 along b, and from 8.10 to 8.97 in the plane of a and c, with a mean of 7.60. Of the 4.76 that the ions add to the mean, 1.52 comes from the vibration at 135 cm⁻¹ (kinetic energy 69% N and 31% Ba), 1.51 from that at 113 cm⁻¹ (65% N and 35% Ba) and 0.57 from that at 113 cm⁻¹ (81% N and 19% Ba). The lowest vibration that adds 0.1 or more is at 103 cm⁻¹ (93% N), and adds 0.24. The polar vibrations' mean frequency, weighted by what each adds and taken over inverse squares, is 126 cm⁻¹.", "Optical vibrations at Γ, without the longitudinal shift, run from 45 to 2255 cm⁻¹, and number 39. The lowest one's kinetic energy is 76% Ba and 24% N, and the highest one's 100% N. With the field that a long polar wave brings, the highest frequency in any direction is 2303 cm⁻¹."]}, "run_times": {"this_calculation": ["Our DFT code, HSE06 DFPT Γ-point phonons with their ground state (14 atoms, 18 k-points): 10 min on 16 vCPUs (AMD EPYC).", "Our DFT code, r²SCAN DFPT Γ-point phonons with their ground state, 2 runs (14 atoms): 84 s (18 k-points) and 94 s (50 k-points) on 16 vCPUs.", "Our DFT code, HSE06 single point (14 atoms, 12 k-points): 17 s on 16 vCPUs (Intel Xeon).", "Our DFT code, HSE06 DFPT permittivity and Born charges with their ground state (14 atoms, 12 k-points): 2.2 min on 16 vCPUs (AMD EPYC).", "Our DFT code, r²SCAN DFPT permittivity and Born charges with their ground state (14 atoms, 12 k-points): 35 s on 4 vCPUs (AMD EPYC).", "Our DFT code, r²SCAN DFPT permittivity and Born charges with their ground state (14 atoms, 50 k-points, 72-point k-mesh for the field's response in a reduced basis): 33 s on 16 vCPUs (AMD EPYC).", "Together these used 4.4 vCPU-hours."]}}